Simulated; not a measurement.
{"material": "amorphous SiO₂/largely crystalline HfO₂ with an oxide layer of 50% Ba and 50% Tl", "family": "dipole layers between amorphous silica and largely crystalline hafnia", "design": {"dopant": "Tl", "codopant": "Ba", "share": 50}, "added_cations_1e14_per_cm2": {"Ba": 3.63, "Tl": 3.63}, "method": "Learned potentials made this structure. NEP89 quenched the two films, and PET-MAD relaxed them, and then, with every mass set to 25 u, melted the middle of the stack at 5000 K, held it at 3200 K for 4.5 ps, cooled it to 1400 K in 9 ps and then to 100 K, and relaxed it. r²SCAN at 500 eV (PAW, Γ point, dipole correction) then relaxed it for up to 12 steps, towards 0.12 eV/Å. Atoms tagged 0 stayed where the potentials put them, and those tagged 2 moved as one body. The undoped stacks' and crystalline oxides' values were calculated beforehand in the DFT code, with the same PAW files. A threshold shift is the vacuum step of a blank, which is the same stack with a layer of HfO₂, less this stack's.", "check_against_measurements": "This method missed its check: for six elements, differences between mean shifts were 0.32 V off, where 0.25 was allowed and predicting no change gives 0.44. That supports a large change's direction, and not its size. The other quantities are unchecked. No measured shift was compared for Ba. No measured shift was compared for Tl.", "limits": "There is no silicon channel, gate metal or fixed charge, and the layer was put at the interface by hand. The potentials have no explicit long-range electrostatics. PET-MAD's energies favour large dipoles more than r²SCAN's do, so it probably exaggerates differences between layers. The slab's free faces can set its gap. The melt's height is fixed by an assumed volume for each oxide, which the added thickness mostly repeats.", "note": "This is one small glass. Its step scatters from glass to glass by 0.6 to 1.2 V, depending on the layer, so only the mean of many is a prediction. A state's shares are as the DFT code divides it among the atoms, and another division would give other shares.", "zero_of_the_shifts": "The blank only adds HfO₂ to HfO₂, which should shift nothing, yet its vacuum step lies 0.26 ± 0.05 V from that of the stack with no layer, for an unknown cause. So the zero of these shifts is unsure by about that much, and those from the blank were mostly more negative than the measured ones.", "threshold_shift_of_all_cells_V": {"mean": -1.198, "standard_error": 0.087, "cells": 123, "mean_from_the_stack_with_no_layer": -0.944}, "r2SCAN": {"vacuum_step_hafnia_less_silica_eV": 0.136, "slab_gap_eV": 3.829, "highest_filled_state_shares": {"O": 0.63, "Si": 0.01, "Hf": 0.04, "Ba": 0.0, "Tl": 0.32}, "lowest_empty_state_shares": {"O": 0.42, "Si": 0.04, "Hf": 0.06, "Ba": 0.02, "Tl": 0.47}, "threshold_shift_V": -1.68, "largest_force_left_eV_per_angstrom": 0.051, "dopants": {"Ba": {"effective_coordination_number": 4.87, "oxygen_bond_angstrom": 2.665, "share_of_its_oxygens_on_Si": 0.62, "share_of_its_oxygens_on_Hf": 0.44}, "Tl": {"effective_coordination_number": 4.15, "oxygen_bond_angstrom": 2.713, "share_of_its_oxygens_on_Si": 0.59, "share_of_its_oxygens_on_Hf": 0.47}}, "Si_O_Si_bridges": 42, "oxygens_on_one_Si": 12, "O_O_bonds": 0}, "structure_from_the_learned_potentials": {"cell_angstrom": [10.5, 10.5, 29.0], "elements": "O Si Si Si O O O Si O O O O O O O Si O O Si Si O O Si O O Si O O Si O Si O Si O Si O O O Si O O O O O Si Si O O O Si O O O O Si O O Si O O O O O Si O Si O Si Si Si O O O O O Hf O Hf O O Hf Hf Hf Hf Hf O O O Hf O O O O Hf O Hf O O O O O O O O O O O O O Hf O Hf Hf O Hf Hf O O O O Hf Hf O O O Hf O O Hf O Hf Hf Hf O O O Hf O O O O Hf O O Ba O O Tl O Ba Tl O O Tl Ba Tl Ba O", "tags": "11101010011010101100010010001110100001111110111101101010100001010011101011112111111121212122222122121222122212212221111121112221112222112212212111111111111111", "positions_angstrom": [[10.218, 8.668, 12.304], [6.399, 9.554, 10.252], [1.144, 8.967, 11.525], [6.634, 8.382, 7.259], [7.458, 9.081, 11.42], [3.826, 2.789, 8.574], [7.058, 1.954, 12.773], [9.465, 2.589, 8.027], [0.504, 2.255, 7.563], [6.38, 5.932, 14.063], [0.69, 8.682, 9.986], [0.215, 10.23, 7.52], [4.885, 9.081, 10.617], [9.564, 5.928, 5.839], [6.528, 0.67, 10.353], [0.152, 10.073, 5.885], [3.26, 4.444, 15.698], [7.501, 3.102, 10.418], [8.408, 1.641, 5.59], [4.251, 2.934, 7.034], [5.741, 6.997, 7.261], [4.787, 7.132, 12.292], [5.97, 5.375, 7.182], [7.142, 5.053, 6.118], [6.546, 5.385, 11.379], [5.689, 0.572, 5.852], [8.088, 7.968, 6.716], [10.138, 7.206, 8.15], [10.384, 1.73, 10.657], [2.503, 8.08, 11.793], [6.392, 4.256, 10.193], [8.391, 1.663, 7.225], [3.614, 2.954, 10.194], [6.766, 9.087, 8.701], [2.854, 0.858, 5.898], [1.548, 0.157, 5.226], [4.211, 0.313, 5.182], [0.951, 0.875, 9.73], [10.361, 7.263, 9.764], [6.904, 8.29, 15.28], [3.731, 6.79, 9.788], [9.028, 1.052, 11.24], [2.447, 3.99, 10.412], [4.683, 4.481, 6.735], [8.708, 8.138, 11.857], [3.979, 7.753, 11.002], [8.294, 7.336, 13.179], [9.758, 2.762, 9.596], [3.076, 2.492, 5.973], [7.565, 6.98, 14.58], [0.694, 6.052, 10.324], [6.43, 4.784, 8.618], [8.911, 7.29, 10.492], [9.149, 4.119, 7.63], [1.948, 4.933, 16.497], [2.651, 0.53, 7.508], [1.593, 10.388, 12.107], [9.586, 7.378, 6.616], [9.504, 0.503, 5.191], [8.792, 3.213, 5.191], [6.974, 1.133, 5.001], [3.302, 1.596, 11.025], [6.045, 9.573, 6.346], [7.456, 1.672, 11.257], [5.433, 1.809, 6.888], [8.686, 4.574, 6.136], [0.8, 2.29, 11.885], [5.506, 5.725, 12.65], [2.198, 1.393, 12.221], [1.196, 0.878, 8.142], [4.438, 4.604, 12.96], [10.424, 8.464, 5.719], [6.927, 0.025, 18.836], [4.868, 7.728, 20.349], [10.065, 5.474, 18.411], [6.631, 4.061, 19.755], [10.12, 1.324, 22.184], [3.191, 3.715, 19.592], [6.63, 2.577, 18.3], [8.377, 2.705, 20.293], [6.888, 9.618, 16.802], [9.983, 3.996, 19.822], [8.478, 6.645, 18.721], [6.392, 8.947, 19.937], [6.62, 5.103, 23.572], [4.958, 2.548, 20.332], [4.872, 9.055, 23.937], [7.377, 5.142, 17.893], [4.872, 7.687, 22.466], [1.699, 6.533, 16.196], [3.116, 3.852, 21.986], [6.62, 6.57, 22.178], [10.124, 3.852, 21.989], [10.12, 5.101, 23.575], [3.118, 1.323, 22.181], [10.331, 9.134, 19.825], [4.868, 3.805, 23.937], [1.373, 9.051, 23.938], [1.536, 9.518, 15.811], [10.119, 6.571, 22.182], [4.876, 4.932, 19.4], [1.372, 3.804, 23.949], [1.37, 0.994, 23.999], [8.37, 0.998, 23.998], [3.252, 7.964, 17.983], [8.367, 6.249, 23.996], [6.627, 3.85, 21.989], [4.871, 0.996, 23.991], [1.299, 3.133, 20.252], [4.871, 2.436, 22.465], [6.628, 9.1, 21.983], [1.388, 8.229, 17.172], [1.37, 7.686, 22.463], [1.369, 6.248, 23.996], [8.371, 7.688, 22.464], [9.126, 4.455, 16.545], [8.402, 0.345, 16.71], [9.626, 0.401, 19.555], [0.555, 4.236, 15.977], [8.281, 5.322, 20.261], [10.12, 10.348, 23.569], [5.074, 1.274, 18.583], [1.376, 7.816, 20.415], [9.619, 2.998, 18.03], [3.122, 6.572, 22.182], [6.623, 10.351, 23.568], [10.122, 9.1, 21.982], [4.599, 10.178, 19.714], [8.432, 1.448, 18.456], [8.353, 8.095, 20.287], [1.37, 2.439, 22.473], [8.372, 2.44, 22.47], [3.12, 10.348, 23.568], [8.376, 3.806, 23.947], [6.81, 7.999, 18.129], [2.33, 4.782, 18.113], [3.119, 5.1, 23.573], [6.624, 1.322, 22.178], [3.416, 2.254, 18.232], [4.872, 6.248, 23.999], [8.374, 9.054, 23.939], [3.097, 8.774, 19.774], [3.12, 9.1, 21.981], [1.536, 9.747, 18.814], [4.994, 2.723, 14.564], [8.558, 6.216, 15.597], [8.237, 3.248, 15.356], [9.208, 1.102, 14.428], [5.324, 0.311, 16.725], [2.163, 5.442, 8.434], [1.401, 1.452, 16.804], [5.058, 3.49, 10.587], [9.946, 8.125, 18.105], [8.647, 4.112, 13.064], [1.945, 5.17, 12.565], [3.458, 9.621, 14.466], [4.861, 6.132, 17.109], [2.789, 1.689, 13.652]]}, "structure_after_r2SCAN": {"cell_angstrom": [10.5, 10.5, 29.0], "elements": "O Si Si Si O O O Si O O O O O O O Si O O Si Si O O Si O O Si O O Si O Si O Si O Si O O O Si O O O O O Si Si O O O Si O O O O Si O O Si O O O O O Si O Si O Si Si Si O O O O O Hf O Hf O O Hf Hf Hf Hf Hf O O O Hf O O O O Hf O Hf O O O O O O O O O O O O O Hf O Hf Hf O Hf Hf O O O O Hf Hf O O O Hf O O Hf O Hf Hf Hf O O O Hf O O O O Hf O O Ba O O Tl O Ba Tl O O Tl Ba Tl Ba O", "tags": "11101010011010101100010010001110100001111110111101101010100001010011101011112111111121212122222122121222122212212221111121112221112222112212212111111111111111", "positions_angstrom": [[10.166, 8.67, 12.278], [6.372, 9.558, 10.23], [1.087, 8.982, 11.496], [6.634, 8.382, 7.259], [7.42, 9.083, 11.413], [3.826, 2.789, 8.574], [7.0, 1.857, 12.683], [9.465, 2.589, 8.027], [0.504, 2.255, 7.563], [6.232, 6.032, 13.986], [0.619, 8.712, 9.963], [0.215, 10.23, 7.52], [4.85, 9.129, 10.588], [9.564, 5.928, 5.839], [6.535, 0.669, 10.246], [0.152, 10.073, 5.885], [2.742, 4.617, 15.23], [7.514, 3.1, 10.382], [8.408, 1.641, 5.59], [4.251, 2.934, 7.034], [5.741, 6.997, 7.261], [4.708, 7.117, 12.178], [5.97, 5.375, 7.182], [7.142, 5.053, 6.118], [6.527, 5.381, 11.345], [5.689, 0.572, 5.852], [8.088, 7.968, 6.716], [10.138, 7.206, 8.15], [10.387, 1.738, 10.643], [2.462, 8.118, 11.714], [6.386, 4.239, 10.175], [8.391, 1.663, 7.225], [3.608, 2.96, 10.196], [6.766, 9.087, 8.701], [2.854, 0.858, 5.898], [1.548, 0.157, 5.226], [4.211, 0.313, 5.182], [0.946, 0.877, 9.722], [10.336, 7.269, 9.761], [6.67, 8.526, 14.876], [3.701, 6.891, 9.66], [9.021, 1.04, 11.172], [2.475, 4.025, 10.418], [4.683, 4.481, 6.735], [8.668, 8.127, 11.83], [3.921, 7.801, 10.92], [8.282, 7.271, 13.136], [9.776, 2.787, 9.591], [3.076, 2.492, 5.973], [7.359, 7.125, 14.468], [0.684, 6.078, 10.332], [6.43, 4.784, 8.618], [8.874, 7.283, 10.464], [9.149, 4.119, 7.63], [1.434, 5.024, 16.078], [2.651, 0.53, 7.508], [1.517, 10.407, 12.07], [9.586, 7.378, 6.616], [9.504, 0.503, 5.191], [8.792, 3.213, 5.191], [6.974, 1.133, 5.001], [3.268, 1.597, 11.004], [6.045, 9.573, 6.346], [7.442, 1.645, 11.18], [5.433, 1.809, 6.888], [8.686, 4.574, 6.136], [0.796, 2.311, 11.868], [5.434, 5.733, 12.569], [2.175, 1.39, 12.208], [1.196, 0.878, 8.142], [4.41, 4.579, 12.875], [10.424, 8.464, 5.719], [6.388, 0.104, 18.47], [4.292, 7.784, 19.928], [9.549, 5.562, 18.044], [6.076, 4.163, 19.326], [9.538, 1.393, 21.764], [2.634, 3.779, 19.178], [6.062, 2.648, 17.874], [7.794, 2.792, 19.888], [6.398, 9.751, 16.43], [9.42, 4.099, 19.449], [7.92, 6.735, 18.226], [5.816, 8.988, 19.518], [6.038, 5.172, 23.152], [4.375, 2.6, 19.914], [4.289, 9.124, 23.517], [6.784, 5.173, 17.517], [4.289, 7.756, 22.047], [1.11, 6.605, 15.758], [2.533, 3.922, 21.567], [6.037, 6.64, 21.758], [9.541, 3.921, 21.57], [9.537, 5.17, 23.155], [2.535, 1.392, 21.761], [9.757, 9.201, 19.417], [4.285, 3.875, 23.517], [0.79, 9.121, 23.518], [1.013, 9.587, 15.42], [9.536, 6.64, 21.762], [4.301, 5.0, 19.012], [0.79, 3.874, 23.529], [0.787, 1.063, 23.579], [7.787, 1.067, 23.578], [2.674, 8.02, 17.559], [7.784, 6.319, 23.576], [6.044, 3.919, 21.569], [4.288, 1.065, 23.571], [0.734, 3.212, 19.83], [4.288, 2.506, 22.046], [6.045, 9.169, 21.564], [0.808, 8.292, 16.758], [0.787, 7.755, 22.044], [0.786, 6.317, 23.576], [7.788, 7.758, 22.044], [8.689, 4.51, 16.229], [7.849, 0.538, 16.327], [9.098, 0.484, 19.164], [0.066, 4.273, 15.545], [7.713, 5.42, 19.823], [9.538, 10.418, 23.15], [4.521, 1.347, 18.214], [0.798, 7.875, 19.991], [9.082, 3.077, 17.658], [2.539, 6.641, 21.762], [6.04, 10.421, 23.148], [9.54, 9.17, 21.563], [4.035, 10.219, 19.283], [7.876, 1.541, 18.12], [7.785, 8.156, 19.843], [0.787, 2.508, 22.053], [7.79, 2.51, 22.051], [2.537, 10.417, 23.148], [7.793, 3.875, 23.528], [6.232, 8.085, 17.689], [1.808, 4.854, 17.678], [2.536, 5.17, 23.153], [6.041, 1.392, 21.759], [2.882, 2.332, 17.805], [4.289, 6.318, 23.579], [7.791, 9.124, 23.52], [2.523, 8.826, 19.354], [2.537, 9.169, 21.562], [0.977, 9.825, 18.419], [5.091, 2.706, 14.465], [8.197, 6.495, 15.7], [7.74, 3.476, 14.944], [9.061, 1.063, 14.176], [4.817, 0.408, 16.321], [2.153, 5.449, 8.442], [0.873, 1.458, 16.571], [5.08, 3.433, 10.571], [9.374, 8.239, 17.68], [8.703, 4.191, 12.819], [1.922, 5.172, 12.655], [3.178, 9.61, 14.414], [4.317, 6.201, 16.72], [2.795, 1.619, 13.635]]}, "run_times": ["melt and quench of 2 cells with the learned potential PET-MAD, 64 runs (158 atoms): 1,939 to 5,186 s each on 4 vCPUs (AMD EPYC, Intel Xeon).", "r²SCAN relaxation, 123 runs (158 atoms): 122 to 1,612 s each on 16 vCPUs (AMD EPYC, Intel Xeon).", "HSE06 single point, 4 runs (158 atoms): 371 to 1,193 s each on 16 vCPUs (AMD EPYC, Intel Xeon)."]}